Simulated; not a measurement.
{"formula": "La2MgAu4Si3", "space_group": "P-4m2", "property": "Bader charges", "method": {"name": "r²SCAN, with Bader's analysis of the density", "program": "our DFT code", "known_error": "In our tests on over 100 crystals, our DFT code's and VASP's mean charges of an element differed by 0.01 e in the median, and by about 0.3 e at most, in perchlorates, where our DFT code's match a calculation with all the electrons."}, "notes": ["Sites are numbered by element in the order of the structure's list, and are given only where an element's atoms differ by 0.05 e or more.", "A Bader charge is not an oxidation state: in a salt it's usually smaller, and in an alloy it also counts how the atoms share the space.", "Our own script averages the atoms' charges, and gives any maximum of the density on a bond between two like atoms of a non-metal or metalloid to those atoms.", "Electrons between the atoms, as in an electride, count as an atom's unless the density has a maximum there.", "The values leave out spin–orbit coupling."], "structure": {"cell": {"a": 4.358, "c": 10.67}, "sites": [["La", "2g", 0, 0.5, 0.2627], ["Mg", "1a", 0, 0, 0], ["Au", "1c", 0.5, 0.5, 0.5], ["Au", "1d", 0, 0, 0.5], ["Au", "2g", 0, 0.5, 0.862], ["Si", "1b", 0.5, 0.5, 0], ["Si", "2g", 0, 0.5, 0.6319]], "relaxed_in": "r²SCAN", "starting_structure": "a calculated one from the Alexandria database"}, "values": {"mean_charges_e": {"La": 1.62, "Mg": 1.56, "Au": -1.33, "Si": 0.17}, "charges_of_unlike_sites_e": {"Au1": -0.91, "Au2": -0.88, "Au3": -1.76, "Si1": -0.04, "Si2": 0.28}, "mean_basin_volumes_Å3": {"La": 21.8, "Mg": 6.0, "Au": 25.7, "Si": 16.7}}, "ground_state": {"method": "r²SCAN", "program": "our DFT code", "energy_above_hull_meV_per_atom": 38, "magnetic_order": "none"}, "run_times": {"this_property": ["Our DFT code, r²SCAN single point with Bader charges (10 atoms, 432 k-points): 66 s on 4 vCPUs (Intel Xeon)."]}}